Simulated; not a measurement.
{"formula": "CrNi5P", "space_group": "P4/mmm", "property": "relaxed structure and formation energy", "method": {"name": "r²SCAN", "program": "dft", "known_error": "On magnetic metals in our tests, it missed measured formation enthalpies by 0.08 eV per atom and volumes by 2% on average. Its competing phases and elements may have used any of our builds. Put on one zero, their energies agreed within 0.13 meV per atom in nine of ten, but about one magnetic run in fifty ended in another state."}, "notes": ["A learned potential took the relaxation's first steps, and DFT finished it. No distortion of lower symmetry was looked for, except any that an order of spins or orbitals brings, so the crystal may be unstable against one.", "The hull is built from a list of measured and predicted phases of these elements, in the same method. Most of those were relaxed by a learned potential and then loosely by DFT, which in a few left the potential's cell as it was.", "In our tests the cohesive energies of 22 transition metals missed by 0.4 eV per atom on average, and a compound carries its elements' errors in proportion.", "The states at the Fermi level are averaged over about 0.1 eV.", "A label such as Ni1 counts that element's sites, in the structure's order.", "Our list of phases has no other structure of this formula, so none was compared.", "r²SCAN puts the magnetic metals Cr, Fe and Co too low in energy beside many of their compounds, so one that has been made can seem unstable, most of all where that element is among its competing phases. In our tests, the formation energies of CoSb, Co₂P, Zr₂Co, HfCo₂, FeGe, FeSi and Cr₃Si lay about 0.1 to 0.2 eV per atom above measured ones, but those of Pt's alloys with Cr or Fe (CrPt₃, FePt, FePt₃ and Fe₃Pt) lay about as far below.", "r²SCAN can give a metal moments that are too large, or that the real one lacks, and can choose the wrong order."], "values": {"formation_energy_eV_per_atom": -0.225, "energy_above_hull_meV_per_atom": 38, "cohesive_energy_eV_per_atom": 4.53, "band_gap_eV": 0.0, "states_at_fermi_level_per_eV_per_atom": 0.84, "unenhanced_sommerfeld_coefficient_mJ_per_K2_per_mol_of_atoms": 1.98, "density_g_per_cm3": 7.89, "volume_Å3_per_atom": 11.32, "magnetic_order": "ferromagnetic", "kind_of_order_is_decided_in_this_method": true, "net_moment_μB_per_formula_unit": 3.2, "dimensions_of_bonding": 3, "is_polar": false, "nearest_neighbours_Å": {"Ni–P": 2.21, "Cr–Ni": 2.52}, "neighbours": {"Cr": "12 Ni (4 at 2.52 and 8 at 2.53 Å) [cuboctahedron]", "Ni1": "4 Cr at 2.52 Å and 8 Ni at 2.53 Å [cuboctahedron]", "Ni2": "2 P at 2.21 Å (108° apart), 7 Ni (4 at 2.52, 2 at 2.53 and 1 at 2.62 Å) and 2 Cr at 2.53 Å", "P": "8 Ni at 2.21 Å [PNi₈ cube]"}, "shortest_distances_of_other_pairs_Å": {"Cr–Cr": 3.57}, "lowest_mixture_of_other_formulas": [{"formula": "Ni", "share_of_atoms": 0.571}, {"formula": "CrNiP", "space_group": "Pnma", "share_of_atoms": 0.429, "formation_energy_eV_per_atom": -0.612, "structure_is_from": "the Materials Project"}], "energy_above_that_mixture_meV_per_atom": 38}, "structure": {"cell": {"a": 3.57, "c": 6.216}, "sites": [["Cr", "1a", 0, 0, 0], ["Ni", "1c", 0.5, 0.5, 0], ["Ni", "4i", 0, 0.5, 0.2895], ["P", "1d", 0.5, 0.5, 0.5]], "relaxed_in": "r²SCAN", "before_relaxation": {"source": "a calculated one from the Alexandria database", "space_group": "P4/mmm", "cell": {"a": 3.604, "c": 6.253}, "sites": [["Cr", "1a", 0, 0, 0], ["Ni", "1c", 0.5, 0.5, 0], ["Ni", "4i", 0, 0.5, 0.2881], ["P", "1d", 0.5, 0.5, 0.5]]}}, "notes_on_the_results": {"notes": ["The formation energy is relative to antiferromagnetic bcc Cr, ferromagnetic fcc Ni and black P (measured enthalpies usually start from red P or else from white P, which lies higher)."]}, "run_times": {"relaxation_and_ground_state": ["The learned potential PET-OMat, first guess at the structure, which DFT may not use (7 atoms): 13 s on 4 vCPUs (AMD EPYC).", "r²SCAN single point, 11 runs: from 9 s (7 atoms, 128 k-points, spin-polarised) to 38 s (7 atoms, 1,152 k-points, spin-polarised) on 4 vCPUs (Intel Xeon), summing to 3.6 min.", "r²SCAN single point, 5 runs (spin-polarised): from 13 s (14 atoms, 250 k-points, light settings) to 38 s (28 atoms, 288 k-points) on 16 vCPUs, summing to 2.0 min.", "r²SCAN relaxation, 3 runs (spin-polarised): from 7 s (7 atoms, 486 k-points, 6 steps) to 23 s (14 atoms, 256 k-points, 5 steps) on 16 vCPUs, summing to 50 s.", "r²SCAN single point with band energies (7 atoms, 1,152 k-points, bands at 260 k-points, spin-polarised): 11 s on 16 vCPUs (AMD EPYC).", "Together these used 64 vCPU-minutes."]}}